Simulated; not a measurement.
{"series": "The ions of Y(OiPr)2X, in the gas", "what_changes": "the ligand X", "about": "These values are gathered from the members' own records, and the series may have further members that aren't given here. A pair of members is compared in the methods that have both. The methods disagree on it if two put it in opposite orders, each by more than any stated margin, and it's otherwise too close to tell if one is within that margin. Signs are counted likewise. A percentage is null where the mean size is within the margin. Agreement between methods doesn't show that they're right.", "quantities": [{"quantity": "the vertical ionisation energy, in eV", "methods_and_checks": ["Single points in PySCF, in a triple-zeta basis with diffuse functions (quadruple zeta for CCSD(T)), on ωB97X-D3(BJ) structures, with a shared spin–orbit shift and, unless the value is vertical, zero-point energy. A member may never have been made. The check that follows covers only the members that are marked as within it. On 24 measured vertical ionisation energies of transition metals' compounds (d⁰ and d¹⁰ halides and oxides, metallocenes and two carbonyls), ωB97M-V is off by a mean of 0.22 eV (2.3%), which passes the limit of 5% that was set beforehand, as do its trends."], "members": [{"member": "YH(OiPr)2 (X = H)", "ωB97M-V": 8.9, "PBE0-D3(BJ)": 8.4, "r²SCAN-D4": 8.05, "B2GP-PLYP-D3(BJ)": 8.61}, {"member": "Y(NH2)(OiPr)2 (X = NH2, amido)", "ωB97M-V": 8.69, "PBE0-D3(BJ)": 8.32, "r²SCAN-D4": 7.95, "B2GP-PLYP-D3(BJ)": 8.6}, {"member": "Y(OH)(OiPr)2 (X = OH, hydroxo)", "ωB97M-V": 9.28, "PBE0-D3(BJ)": 8.71, "r²SCAN-D4": 8.3, "B2GP-PLYP-D3(BJ)": 9.4}], "agreement": {"margin": 0.05, "all methods": {"on_each_member's_sign": {"agree": 3, "disagree": 0}, "on_each_pair's_order": {"agree": 2, "disagree": 0, "too_close_to_tell": 1}}, "PBE0-D3(BJ) against ωB97M-V": {"on_each_member's_sign": {"agree": 3, "disagree": 0}, "on_each_pair's_order": {"agree": 3, "disagree": 0}, "mean_difference": -0.48, "mean_absolute_difference_as_percent_of_the_mean_size": 5.4, "mean_absolute_difference_in_changes_between_members_as_percent_of_their_mean_size": 33.9}, "r²SCAN-D4 against ωB97M-V": {"on_each_member's_sign": {"agree": 3, "disagree": 0}, "on_each_pair's_order": {"agree": 3, "disagree": 0}, "mean_difference": -0.857, "mean_absolute_difference_as_percent_of_the_mean_size": 9.6, "mean_absolute_difference_in_changes_between_members_as_percent_of_their_mean_size": 40.7}, "B2GP-PLYP-D3(BJ) against ωB97M-V": {"on_each_member's_sign": {"agree": 3, "disagree": 0}, "on_each_pair's_order": {"agree": 2, "disagree": 0, "too_close_to_tell": 1}, "mean_difference": -0.0867, "mean_absolute_difference_as_percent_of_the_mean_size": 1.9, "mean_absolute_difference_in_changes_between_members_as_percent_of_their_mean_size": 69.5}}}, {"quantity": "the adiabatic ionisation energy, in eV", "methods_and_checks": ["Single points in PySCF, in a triple-zeta basis with diffuse functions (quadruple zeta for CCSD(T)), on ωB97X-D3(BJ) structures, with a shared spin–orbit shift and, unless the value is vertical, zero-point energy. A member may never have been made. Each ion has the lowest form that any start reached. Other isomers weren't searched for, and may lie lower. The check that follows covers only the members that are marked as within it. On 23 measured adiabatic ionisation energies of transition metals' compounds (small oxides, carbonyls, Cp compounds and three monofluorides), ωB97M-V is off by a mean of 0.22 eV (2.9%), which passes the limit of 5% that was set beforehand, as do its trends."], "members": [{"member": "YH(OiPr)2 (X = H)", "note": "YH(OiPr)2⁺ has 1 new O–H contact at a bonding distance (0.97 Å). So this value isn't comparable with an intact ion's.", "ωB97M-V": 7.17, "PBE0-D3(BJ)": 6.96, "r²SCAN-D4": 6.99, "B2GP-PLYP-D3(BJ)": 7.03}, {"member": "Y(NH2)(OiPr)2 (X = NH2, amido)", "ωB97M-V": 7.94, "PBE0-D3(BJ)": 7.78, "r²SCAN-D4": 7.65, "B2GP-PLYP-D3(BJ)": 7.86}, {"member": "Y(OH)(OiPr)2 (X = OH, hydroxo)", "ωB97M-V": 8.53, "PBE0-D3(BJ)": 8.34, "r²SCAN-D4": 8.18, "B2GP-PLYP-D3(BJ)": 8.62}], "agreement": {"margin": 0.05, "all methods": {"on_each_member's_sign": {"agree": 3, "disagree": 0}, "on_each_pair's_order": {"agree": 3, "disagree": 0}}, "PBE0-D3(BJ) against ωB97M-V": {"on_each_member's_sign": {"agree": 3, "disagree": 0}, "on_each_pair's_order": {"agree": 3, "disagree": 0}, "mean_difference": -0.187, "mean_absolute_difference_as_percent_of_the_mean_size": 2.4, "mean_absolute_difference_in_changes_between_members_as_percent_of_their_mean_size": 3.7}, "r²SCAN-D4 against ωB97M-V": {"on_each_member's_sign": {"agree": 3, "disagree": 0}, "on_each_pair's_order": {"agree": 3, "disagree": 0}, "mean_difference": -0.273, "mean_absolute_difference_as_percent_of_the_mean_size": 3.5, "mean_absolute_difference_in_changes_between_members_as_percent_of_their_mean_size": 12.5}, "B2GP-PLYP-D3(BJ) against ωB97M-V": {"on_each_member's_sign": {"agree": 3, "disagree": 0}, "on_each_pair's_order": {"agree": 3, "disagree": 0}, "mean_difference": -0.0433, "mean_absolute_difference_as_percent_of_the_mean_size": 1.3, "mean_absolute_difference_in_changes_between_members_as_percent_of_their_mean_size": 16.9}}}, {"quantity": "the adiabatic electron affinity, in eV", "methods_and_checks": ["Single points in PySCF, in a triple-zeta basis with diffuse functions (quadruple zeta for CCSD(T)), on ωB97X-D3(BJ) structures, with a shared spin–orbit shift and, unless the value is vertical, zero-point energy. A member may never have been made. Each ion has the lowest form that any start reached. Other isomers weren't searched for, and may lie lower. The check that follows covers only the members that are marked as within it. On 36 measured adiabatic electron affinities of transition metals' compounds (mostly oxides and carbonyls, with only two halides), ωB97M-V is off by a mean of 0.20 eV (9.8%), which passes the limit of 12% that was set beforehand, as do its trends."], "members": [{"member": "YH(OiPr)2 (X = H)", "ωB97M-V": 0.46, "PBE0-D3(BJ)": 0.65, "r²SCAN-D4": 0.71, "B2GP-PLYP-D3(BJ)": 0.57}, {"member": "Y(NH2)(OiPr)2 (X = NH2, amido)", "ωB97M-V": 0.3, "PBE0-D3(BJ)": 0.47, "r²SCAN-D4": 0.52, "B2GP-PLYP-D3(BJ)": 0.4}, {"member": "Y(OH)(OiPr)2 (X = OH, hydroxo)", "ωB97M-V": 0.33, "PBE0-D3(BJ)": 0.51, "r²SCAN-D4": 0.56, "B2GP-PLYP-D3(BJ)": 0.44}], "agreement": {"margin": 0.05, "all methods": {"on_each_member's_sign": {"agree": 3, "disagree": 0}, "on_each_pair's_order": {"agree": 2, "disagree": 0, "too_close_to_tell": 1}}, "PBE0-D3(BJ) against ωB97M-V": {"on_each_member's_sign": {"agree": 3, "disagree": 0}, "on_each_pair's_order": {"agree": 2, "disagree": 0, "too_close_to_tell": 1}, "mean_difference": 0.18, "mean_absolute_difference_as_percent_of_the_mean_size": 49.5, "mean_absolute_difference_in_changes_between_members_as_percent_of_their_mean_size": 12.5}, "r²SCAN-D4 against ωB97M-V": {"on_each_member's_sign": {"agree": 3, "disagree": 0}, "on_each_pair's_order": {"agree": 2, "disagree": 0, "too_close_to_tell": 1}, "mean_difference": 0.233, "mean_absolute_difference_as_percent_of_the_mean_size": 64.2, "mean_absolute_difference_in_changes_between_members_as_percent_of_their_mean_size": 18.7}, "B2GP-PLYP-D3(BJ) against ωB97M-V": {"on_each_member's_sign": {"agree": 3, "disagree": 0}, "on_each_pair's_order": {"agree": 2, "disagree": 0, "too_close_to_tell": 1}, "mean_difference": 0.107, "mean_absolute_difference_as_percent_of_the_mean_size": 29.4, "mean_absolute_difference_in_changes_between_members_as_percent_of_their_mean_size": 6.2}}}, {"quantity": "the peak of the total cross section for ionisation by electrons, in Å²", "methods_and_checks": ["The binary-encounter-Bethe (BEB) model, on PySCF's Hartree–Fock orbitals with its threshold moved to DFT's ionisation energy, or on G₀W₀'s levels from ωB97X-D3(BJ). Both have core potentials beyond Ne. On 1 measured peak cross section of a transition metal's compound, BEB on Hartree–Fock's levels is off by 0.30 Å² (2.0%), but that is too few to judge."], "members": [{"member": "YH(OiPr)2 (X = H)", "BEB on Hartree–Fock's levels": 23.2, "BEB on G₀W₀'s levels": 26.6}, {"member": "Y(NH2)(OiPr)2 (X = NH2, amido)", "BEB on Hartree–Fock's levels": 25.6, "BEB on G₀W₀'s levels": 29.4}, {"member": "Y(OH)(OiPr)2 (X = OH, hydroxo)", "BEB on Hartree–Fock's levels": 25.1, "BEB on G₀W₀'s levels": 28.5}], "agreement": {"BEB on G₀W₀'s levels against BEB on Hartree–Fock's levels": {"on_each_member's_sign": {"agree": 3, "disagree": 0}, "on_each_pair's_order": {"agree": 3, "disagree": 0}, "mean_difference": 3.53, "mean_absolute_difference_as_percent_of_the_mean_size": 14.3, "mean_absolute_difference_in_changes_between_members_as_percent_of_their_mean_size": 16.7}}}, {"quantity": "the mean static electronic polarisability, in Å³", "methods_and_checks": ["ωB97M-V without its VV10 term, in PySCF, with all electrons in x2c-TZVPPall and diffuse functions. The polarisability is the electronic part alone, from the dipole in small static fields. The check that follows covers only the members that are marked as within it. On 16 measured polarisabilities (of hydrides, halides, three metallocenes and OsO4), ωB97M-V is off by a mean of 0.31 Å³ (3.6%), which passes the limit of 6% that was set beforehand, as do its trends."], "members": [{"member": "YH(OiPr)2 (X = H)", "ωB97M-V": 19.3}, {"member": "Y(NH2)(OiPr)2 (X = NH2, amido)", "ωB97M-V": 20.1}, {"member": "Y(OH)(OiPr)2 (X = OH, hydroxo)", "ωB97M-V": 18.9}]}]}